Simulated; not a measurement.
{"formula": "TeCl4", "space_group": "C2/c", "property": "relaxed structure and ground state", "method": {"name": "r²SCANh", "program": "dft", "in_general": "The crystal is relaxed with density functional theory in a plane-wave PAW code, using r²SCANh, a hybrid of r²SCAN with a tenth of exact exchange, with spin. DFT starts from a learned potential's guess (PET-MAD or PET-OMat) where that lies near the starting structure, and from the starting structure too where the guess goes far. A few collinear magnetic orders are tried wherever a moment survives, and the relaxation keeps the starting symmetry unless such an order lowers it. All this is at 0 K, for perfectly ordered crystals, without zero-point energy, spin–orbit coupling, a Hubbard U or long-range dispersion forces. Here r²SCAN relaxes each crystal first and searches its magnetic orders. r²SCANh then relaxes it again on a coarser k-mesh, and its energy is corrected to the usual mesh by the change that r²SCAN shows between the two. That leaves an error of about 2 meV per atom in an insulator, and up to 20 in a metal. Where both functionals give a crystal no moments and a gap of over 0.15 eV, and r²SCAN shows that the coarser mesh displaces its structure, that is corrected in the same way."}, "structure": {"cell": {"a": 17.344, "b": 10.673, "c": 15.577, "beta": 116.83}, "sites": [["Te", "8f", 0.0012, 0.2334, 0.3895], ["Te", "8f", 0.14, 0.4795, 0.8188], ["Cl", "8f", 0.0004, 0.4925, 0.8764], ["Cl", "8f", 0.0007, 0.0151, 0.3774], ["Cl", "8f", 0.1084, 0.2418, 0.0632], ["Cl", "8f", 0.1134, 0.2414, 0.5453], ["Cl", "8f", 0.1294, 0.2469, 0.3148], ["Cl", "8f", 0.131, 0.2605, 0.8113], ["Cl", "8f", 0.2402, 0.4923, 0.7576], ["Cl", "8f", 0.2424, 0.484, 0.9804]], "relaxed_in": "r²SCANh", "starting_structure": "a measured one from the Crystallography Open Database", "before_relaxation": {"space_group": "C2/c", "cell": {"a": 17.076, "b": 10.404, "c": 15.252, "beta": 116.82}, "sites": [["Te", "8f", 0.0026, 0.233, 0.3911], ["Te", "8f", 0.1421, 0.4726, 0.819], ["Cl", "8f", 0.0004, 0.4872, 0.8784], ["Cl", "8f", 0.0009, 0.0115, 0.3774], ["Cl", "8f", 0.1064, 0.2408, 0.0585], ["Cl", "8f", 0.1166, 0.2384, 0.5472], ["Cl", "8f", 0.1334, 0.2482, 0.3156], ["Cl", "8f", 0.1339, 0.2503, 0.8107], ["Cl", "8f", 0.2426, 0.4855, 0.7566], ["Cl", "8f", 0.2451, 0.4745, 0.9826]]}}, "values": {"volume_Å3_per_atom": 32.16, "density_g_per_cm3": 2.78, "formation_energy_eV_per_atom": -0.714, "band_gap_eV": 3.96, "least_direct_gap_eV": 4.02, "magnetic_order": "none"}, "measured": ["Measured at an unlisted temperature: a = 17.076 Å, b = 10.404 Å, c = 15.252 Å and β = 116.82° (Buss and Krebs, Inorganic Chemistry 10, 2795, 1971; COD 4344202). The relaxed volume is 6.4% larger. In the measured cell, the relaxed fractional coordinates put every atom within 0.12 Å of its measured place."], "notes_on_the_results": {"notes": ["Relaxed TeCl₄: space group C2/c, 40 atoms in the primitive cell, 32.16 Å³ per atom, 2.78 g/cm³", "Neighbours: Te1 and Te2 have 6 Cl (3 at 2.33 to 2.34 and 3 at 2.92 to 2.96 Å) [TeCl₃ trigonal pyramid]. Cl1 and Cl5 have 3 Te at 2.92 to 2.96 Å. Cl2, Cl3, Cl4, Cl6, Cl7 and Cl8 have 1 Te at 2.33 to 2.34 Å.", "The strongest bonds, judged by their lengths, form separate Te₄Cl₁₆ groups, and the shortest contact between those is Cl–Cl at 3.77 Å.", "Formation energy: −0.714 eV per atom, from trigonal Te (space group P3_121) and Cl₂ molecules.", "Magnetism: no moments.", "r²SCAN had relaxed the crystal to 32.04 Å³ per atom.", "Band gap (r²SCANh): 3.96 eV, indirect, from a point near k = (0.68, 0, −0.37) to the zone-boundary point k = (0.5, 0.5, 0). The least direct gap is 4.02 eV, at the zone-boundary point k = (0.5, 0.5, 0). On this structure r²SCAN's gap is 3.38 eV, and its least direct gap is 3.43 eV. Here k is in the reciprocal axes of the conventional cell."]}, "run_times": {"this_calculation": ["The learned potential PET-MAD, first guess at the structure, which DFT may not use (40 atoms): 17 s on 4 vCPUs (AMD EPYC).", "r²SCAN single point, 2 runs (40 atoms): 15 s (15 k-points, spin-polarised) and 19 s (45 k-points) on 16 vCPUs (AMD EPYC).", "r²SCAN single point (40 atoms, 3 k-points): 11 s on 4 vCPUs (AMD EPYC).", "r²SCAN relaxation, 2 runs (40 atoms): 17 s (45 k-points, 2 steps) and 34 s (15 k-points, 9 steps) on 16 vCPUs (AMD EPYC).", "r²SCANh relaxation (40 atoms, 3 k-points, 7 steps): 1.8 min on 32 vCPUs (AMD EPYC).", "r²SCAN single point with band energies, 3 runs (40 atoms, 15 k-points): from 27 s (bands at 15 k-points) to 38 s (bands at 24 k-points) on 16 vCPUs (AMD EPYC), summing to 94 s.", "r²SCANh single point with band energies (40 atoms, 4 k-points, bands at 2 k-points): 64 s on 32 vCPUs (Intel Xeon).", "Together these used 2.4 vCPU-hours."]}}